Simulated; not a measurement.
{"material": "amorphous SiO₂/largely crystalline HfO₂ with an oxide layer of 75% Ba and 25% La", "family": "dipole layers between amorphous silica and largely crystalline hafnia", "design": {"dopant": "Ba", "codopant": "La", "share": 25}, "added_cations_1e14_per_cm2": {"Ba": 5.44, "La": 1.81}, "method": "Learned potentials made this structure. NEP89 quenched the two films, and PET-MAD relaxed them, and then, with every mass set to 25 u, melted the middle of the stack at 5000 K, held it at 3200 K for 4.5 ps, cooled it to 1400 K in 9 ps and then to 100 K, and relaxed it. r²SCAN at 500 eV (PAW, Γ point, dipole correction) then relaxed it for up to 12 steps, towards 0.12 eV/Å. Atoms tagged 0 stayed where the potentials put them, and those tagged 2 moved as one body. The undoped stacks' and crystalline oxides' values were calculated beforehand in the DFT code, with the same PAW files. A threshold shift is the vacuum step of a blank, which is the same stack with a layer of HfO₂, less this stack's.", "check_against_measurements": "This method missed its check: for six elements, differences between mean shifts were 0.32 V off, where 0.25 was allowed and predicting no change gives 0.44. That supports a large change's direction, and not its size. The other quantities are unchecked. No measured shift was compared for Ba.", "limits": "There is no silicon channel, gate metal or fixed charge, and the layer was put at the interface by hand. The potentials have no explicit long-range electrostatics. PET-MAD's energies favour large dipoles more than r²SCAN's do, so it probably exaggerates differences between layers. The slab's free faces can set its gap. The melt's height is fixed by an assumed volume for each oxide, which the added thickness mostly repeats.", "note": "This is one small glass. Its step scatters from glass to glass by 0.6 to 1.2 V, depending on the layer, so only the mean of many is a prediction. A state's shares are as the DFT code divides it among the atoms, and another division would give other shares.", "zero_of_the_shifts": "The blank only adds HfO₂ to HfO₂, which should shift nothing, yet its vacuum step lies 0.26 ± 0.05 V from that of the stack with no layer, for an unknown cause. So the zero of these shifts is unsure by about that much, and those from the blank were mostly more negative than the measured ones.", "threshold_shift_of_all_cells_V": {"mean": -1.266, "standard_error": 0.076, "cells": 128, "mean_from_the_stack_with_no_layer": -1.001}, "r2SCAN": {"vacuum_step_hafnia_less_silica_eV": -0.227, "slab_gap_eV": 3.401, "highest_filled_state_shares": {"Si": 0.0, "O": 0.96, "Hf": 0.04, "Ba": 0.0, "La": 0.0}, "lowest_empty_state_shares": {"Si": 0.03, "O": 0.5, "Hf": 0.08, "Ba": 0.38, "La": 0.01}, "threshold_shift_V": -2.175, "largest_force_left_eV_per_angstrom": 0.075, "dopants": {"Ba": {"effective_coordination_number": 5.62, "oxygen_bond_angstrom": 2.727, "share_of_its_oxygens_on_Si": 0.39, "share_of_its_oxygens_on_Hf": 0.75}, "La": {"effective_coordination_number": 4.89, "oxygen_bond_angstrom": 2.425, "share_of_its_oxygens_on_Si": 0.43, "share_of_its_oxygens_on_Hf": 0.64}}, "Si_O_Si_bridges": 42, "oxygens_on_one_Si": 12, "O_O_bonds": 0}, "structure_from_the_learned_potentials": {"cell_angstrom": [10.5, 10.5, 30.0], "elements": "Si O O O O O Si Si Si O O Si O O O O Si O Si O O Si Si O O O Si O O Si O O Si Si O Si O Si O O Si Si Si O O O O O Si O O O O O O O O O Si O O O Si O Si O Si O O O Si O Hf Hf Hf O O O O O O O O O O O O Hf Hf Hf O O Hf Hf Hf O Hf Hf O Hf Hf O O O O O Hf O O O Hf Hf O Hf O O O Hf O Hf O O O O O O O O Hf O O O O O O Hf Hf Hf O Hf O O O O O Ba O O O O Ba Ba Ba O Ba Ba O La La O O", "tags": "11100010111010010101100000010100011110001100100101010010101101101001010122221122211221111112112221212121112211112111221221111222221221212221112211111111111111111", "positions_angstrom": [[9.36, 4.519, 11.466], [9.083, 5.008, 9.945], [5.652, 9.251, 10.21], [1.648, 9.165, 5.767], [3.771, 7.743, 5.389], [7.476, 1.032, 6.03], [3.38, 0.836, 12.127], [8.667, 5.42, 8.443], [5.65, 7.392, 13.397], [9.742, 8.254, 10.758], [5.546, 3.698, 11.257], [5.131, 8.196, 6.176], [3.612, 5.788, 18.192], [7.151, 5.95, 8.323], [3.136, 3.356, 7.332], [7.13, 8.05, 13.611], [9.757, 3.975, 6.421], [8.514, 3.358, 12.112], [4.71, 3.02, 7.304], [3.604, 1.988, 10.955], [1.984, 4.384, 9.509], [0.182, 9.459, 6.383], [2.316, 7.725, 6.085], [6.136, 0.165, 8.052], [9.752, 8.157, 6.046], [8.655, 4.036, 7.609], [6.038, 0.501, 6.492], [3.217, 9.938, 11.206], [9.465, 2.635, 5.615], [1.778, 4.925, 11.036], [4.958, 1.707, 6.366], [1.26, 6.576, 5.666], [10.224, 6.617, 6.23], [4.324, 8.798, 10.952], [4.698, 0.736, 13.034], [5.054, 2.429, 10.381], [4.875, 7.166, 14.783], [5.891, 5.716, 7.334], [1.317, 1.88, 8.634], [0.708, 3.971, 7.138], [6.528, 10.451, 9.603], [4.792, 4.639, 12.37], [0.189, 0.71, 8.792], [9.818, 6.382, 7.802], [9.327, 5.968, 12.252], [0.458, 9.828, 7.959], [9.933, 0.17, 5.667], [6.194, 1.263, 10.55], [9.016, 1.282, 6.383], [2.049, 0.852, 13.006], [6.062, 6.858, 6.16], [10.423, 0.352, 10.347], [9.345, 1.273, 8.004], [4.539, 5.926, 8.226], [3.649, 7.611, 10.077], [2.402, 7.455, 7.695], [1.216, 6.469, 11.2], [9.585, 5.311, 5.492], [10.349, 7.166, 11.804], [3.183, 4.861, 11.919], [4.741, 8.423, 7.747], [4.673, 8.311, 12.45], [3.039, 7.127, 18.832], [5.104, 2.772, 8.848], [9.272, 9.818, 10.927], [5.697, 9.625, 5.67], [1.774, 3.389, 8.203], [0.501, 4.052, 11.626], [5.662, 4.224, 6.734], [5.675, 6.007, 12.487], [3.788, 7.325, 8.502], [8.046, 10.036, 9.887], [4.394, 4.444, 24.171], [7.894, 9.696, 24.189], [6.144, 1.78, 23.074], [7.894, 0.664, 22.797], [2.383, 6.974, 20.401], [6.713, 6.396, 18.055], [6.145, 8.402, 24.559], [4.395, 3.191, 22.586], [7.897, 8.446, 22.604], [0.448, 5.326, 16.255], [8.676, 10.399, 15.332], [6.142, 5.591, 24.604], [6.14, 0.345, 24.61], [0.098, 7.992, 13.172], [6.334, 1.855, 20.928], [5.512, 4.785, 18.683], [5.275, 8.703, 20.455], [7.732, 6.742, 19.806], [6.053, 6.82, 20.954], [4.394, 0.664, 22.789], [0.453, 7.839, 19.905], [0.757, 1.135, 20.369], [4.393, 9.698, 24.186], [0.893, 0.665, 22.79], [0.894, 4.445, 24.177], [0.046, 3.777, 17.575], [4.396, 8.443, 22.603], [8.944, 8.815, 14.204], [7.892, 4.444, 24.175], [3.955, 1.137, 18.184], [2.644, 0.348, 24.607], [5.96, 2.726, 18.601], [8.631, 3.556, 17.675], [0.959, 2.332, 18.814], [2.645, 7.034, 23.084], [9.64, 3.152, 24.55], [7.022, 8.706, 19.551], [7.309, 4.631, 19.848], [4.518, 1.845, 20.007], [7.776, 2.583, 19.762], [9.647, 8.404, 24.56], [10.495, 7.239, 16.738], [9.52, 1.895, 20.862], [0.676, 9.796, 19.727], [7.894, 5.919, 22.791], [9.643, 1.782, 23.078], [2.557, 1.864, 20.938], [9.645, 7.035, 23.085], [2.646, 5.592, 24.604], [4.536, 10.429, 20.43], [0.704, 8.739, 15.688], [9.52, 6.976, 20.943], [8.116, 1.113, 18.373], [2.645, 3.152, 24.542], [0.889, 3.192, 22.593], [9.645, 0.347, 24.611], [2.644, 1.781, 23.073], [7.893, 3.192, 22.589], [6.276, 1.164, 15.899], [9.644, 5.592, 24.605], [0.895, 5.917, 22.79], [5.296, 4.238, 16.739], [0.894, 8.442, 22.603], [4.866, 2.224, 16.794], [0.894, 9.699, 24.185], [6.144, 7.034, 23.083], [6.142, 3.15, 24.544], [8.38, 1.655, 16.465], [4.078, 3.913, 19.872], [0.498, 5.055, 19.073], [4.395, 5.917, 22.786], [2.644, 8.404, 24.557], [10.397, 2.111, 16.251], [3.185, 4.981, 15.515], [1.666, 7.645, 18.092], [9.513, 7.581, 18.468], [4.987, 3.86, 13.759], [3.138, 2.475, 15.927], [6.644, 8.965, 17.095], [1.746, 0.469, 17.014], [10.414, 2.067, 13.52], [4.205, 8.231, 18.838], [2.449, 8.871, 13.851], [7.331, 5.27, 15.488], [8.043, 2.882, 14.875], [6.598, 1.995, 13.37], [1.972, 4.387, 20.562], [8.777, 7.458, 15.703], [8.958, 10.18, 12.476]]}, "structure_after_r2SCAN": {"cell_angstrom": [10.5, 10.5, 30.0], "elements": "Si O O O O O Si Si Si O O Si O O O O Si O Si O O Si Si O O O Si O O Si O O Si Si O Si O Si O O Si Si Si O O O O O Si O O O O O O O O O Si O O O Si O Si O Si O O O Si O Hf Hf Hf O O O O O O O O O O O O Hf Hf Hf O O Hf Hf Hf O Hf Hf O Hf Hf O O O O O Hf O O O Hf Hf O Hf O O O Hf O Hf O O O O O O O O Hf O O O O O O Hf Hf Hf O Hf O O O O O Ba O O O O Ba Ba Ba O Ba Ba O La La O O", "tags": "11100010111010010101100000010100011110001100100101010010101101101001010122221122211221111112112221212121112211112111221221111222221221212221112211111111111111111", "positions_angstrom": [[9.334, 4.482, 11.444], [9.097, 4.994, 9.924], [5.589, 9.25, 10.212], [1.648, 9.165, 5.767], [3.771, 7.743, 5.389], [7.476, 1.032, 6.03], [3.255, 0.804, 12.065], [8.667, 5.42, 8.443], [5.597, 7.381, 13.364], [9.694, 8.225, 10.724], [5.458, 3.661, 11.274], [5.131, 8.196, 6.176], [3.249, 5.568, 18.132], [7.151, 5.95, 8.323], [3.136, 3.356, 7.332], [7.068, 8.041, 13.51], [9.757, 3.975, 6.421], [8.48, 3.302, 12.035], [4.71, 3.02, 7.304], [3.526, 1.948, 10.891], [1.979, 4.377, 9.501], [0.182, 9.459, 6.383], [2.316, 7.725, 6.085], [6.136, 0.165, 8.052], [9.752, 8.157, 6.046], [8.655, 4.036, 7.609], [6.038, 0.501, 6.492], [3.121, 9.901, 11.152], [9.465, 2.635, 5.615], [1.734, 4.908, 11.025], [4.958, 1.707, 6.366], [1.26, 6.576, 5.666], [10.224, 6.617, 6.23], [4.26, 8.783, 10.952], [4.555, 0.694, 12.992], [4.993, 2.403, 10.375], [4.814, 7.126, 14.746], [5.891, 5.716, 7.334], [1.317, 1.88, 8.634], [0.708, 3.971, 7.138], [6.49, 10.435, 9.614], [4.717, 4.623, 12.38], [0.189, 0.71, 8.792], [9.818, 6.382, 7.802], [9.292, 5.928, 12.225], [0.458, 9.828, 7.959], [9.933, 0.17, 5.667], [6.138, 1.246, 10.552], [9.016, 1.282, 6.383], [1.914, 0.804, 12.929], [6.062, 6.858, 6.16], [10.397, 0.327, 10.332], [9.345, 1.273, 8.004], [4.539, 5.926, 8.226], [3.628, 7.578, 10.072], [2.402, 7.455, 7.695], [1.167, 6.446, 11.157], [9.585, 5.311, 5.492], [10.299, 7.135, 11.772], [3.114, 4.849, 11.932], [4.741, 8.423, 7.747], [4.571, 8.291, 12.449], [2.712, 6.934, 18.744], [5.104, 2.772, 8.848], [9.245, 9.791, 10.919], [5.697, 9.625, 5.67], [1.774, 3.389, 8.203], [0.474, 4.02, 11.614], [5.662, 4.224, 6.734], [5.602, 5.985, 12.457], [3.788, 7.325, 8.502], [8.005, 10.02, 9.893], [3.996, 4.146, 24.047], [7.496, 9.399, 24.065], [5.745, 1.482, 22.95], [7.496, 0.367, 22.673], [2.086, 6.807, 20.319], [6.444, 6.219, 18.031], [5.747, 8.104, 24.434], [3.997, 2.893, 22.462], [7.499, 8.148, 22.48], [0.121, 5.254, 16.195], [8.479, 10.417, 15.254], [5.743, 5.294, 24.48], [5.742, 0.048, 24.486], [0.071, 7.948, 13.132], [5.952, 1.572, 20.801], [5.193, 4.624, 18.668], [4.851, 8.468, 20.398], [7.36, 6.547, 19.812], [5.591, 6.513, 20.806], [3.996, 0.366, 22.665], [0.13, 7.635, 19.855], [0.379, 0.936, 20.284], [3.995, 9.401, 24.062], [0.495, 0.367, 22.666], [0.495, 4.148, 24.052], [-0.245, 3.709, 17.538], [3.998, 8.146, 22.478], [8.913, 8.8, 14.232], [7.494, 4.146, 24.05], [3.684, 0.96, 17.993], [2.246, 0.05, 24.483], [5.631, 2.567, 18.508], [8.352, 3.425, 17.67], [0.612, 2.241, 18.793], [2.247, 6.736, 22.959], [9.242, 2.854, 24.425], [6.659, 8.508, 19.622], [6.972, 4.408, 19.82], [4.16, 1.606, 19.863], [7.412, 2.372, 19.703], [9.249, 8.107, 24.436], [10.204, 7.159, 16.692], [9.117, 1.63, 20.764], [0.353, 9.608, 19.646], [7.496, 5.622, 22.667], [9.245, 1.485, 22.954], [2.204, 1.606, 20.819], [9.247, 6.738, 22.96], [2.247, 5.295, 24.48], [4.096, 10.185, 20.261], [0.303, 8.718, 15.574], [9.179, 6.746, 20.844], [7.771, 0.925, 18.242], [2.247, 2.855, 24.418], [0.491, 2.894, 22.468], [9.247, 0.05, 24.487], [2.246, 1.484, 22.948], [7.495, 2.895, 22.465], [6.052, 1.188, 15.748], [9.245, 5.295, 24.48], [0.497, 5.619, 22.666], [5.014, 4.146, 16.697], [0.496, 8.145, 22.478], [4.582, 2.147, 16.669], [0.496, 9.401, 24.061], [5.746, 6.737, 22.958], [5.744, 2.852, 24.419], [8.12, 1.636, 16.393], [3.74, 3.673, 19.786], [0.216, 5.0, 19.02], [3.997, 5.62, 22.661], [2.246, 8.107, 24.432], [10.149, 2.078, 16.205], [2.956, 4.954, 15.467], [1.367, 7.508, 17.997], [9.204, 7.484, 18.397], [4.878, 3.848, 13.77], [2.833, 2.459, 15.849], [6.577, 8.95, 17.178], [1.419, 0.41, 16.966], [10.285, 2.024, 13.512], [3.916, 7.993, 18.707], [2.372, 8.863, 13.862], [7.043, 5.247, 15.508], [7.863, 2.897, 14.807], [6.483, 1.945, 13.327], [1.658, 4.148, 20.488], [8.492, 7.437, 15.683], [8.948, 10.15, 12.466]]}, "run_times": ["melt and quench of 2 cells with the learned potential PET-MAD, 64 runs (161 atoms): 2,527 to 5,559 s each on 4 vCPUs (AMD EPYC, Intel Xeon).", "r²SCAN relaxation, 128 runs (161 atoms): 138 to 1,475 s each on 16 vCPUs (AMD EPYC, Intel Xeon).", "HSE06 single point, 4 runs (161 atoms): 414 to 770 s each on 16 vCPUs (AMD EPYC, Intel Xeon)."]}